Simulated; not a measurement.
{"material": "amorphous Si₄₆Te₃₁S₂₃", "family": "selector and phase-change alloys", "design": {"base": "Si", "second": "Te", "second_percent": 31, "third": "S", "third_percent": 23, "fourth": null, "fourth_percent": 0}, "nominal_atomic_percent": {"S": 23.0, "Si": 46.0, "Te": 31.0}, "method": "One cell of this glass, which learned potentials quenched from the melt and DFT then relaxed. One cell's values scatter about the glass's. The melts were cooled under a load, which was chosen to bring six trial glasses near their measured densities. So fast a quench leaves more disorder than a real glass has, and the composition may really crystallise or unmix. VASP then calculated the cells in r²SCAN+rVV10 at one k-point, without spin. A cell counts as relaxed if no force is over 0.15 eV/Å. A learned potential proposes how the ions follow a strain or a field, and directions in which it slides are pinned. That can leave one cell's modulus a fifth too high. The moduli are Voigt's averages, an upper bound. Neighbours are counted within 0.4 Å of the sum of their covalent radii but not across four-membered rings, and their means are over the atoms. The mean bond length averages each kind of bond's median. The formation energy is from the elements' crystals and molecules, whose runs had their own cutoff and k-meshes, with no correction. The electrons' responses are plain r²SCAN's. The spectrum is of independent electrons on a finer mesh, with the empty bands raised by HSE06's shift. Tauc's line is fitted where α is 100,000 to 400,000 per cm. The index is at 1550 nm, from that spectrum alone. The index leaves out the defects' absorption, below the Tauc gap or under 0.25 eV in r²SCAN. A nearly gapless cell's index can be a fifth from the others'.", "check_against_measurements": {"summary": "Against measurements on chalcogenide films and glasses, this method's mean error, and its root-mean-square error in a change, were: density 3% low and 4% (32 cases, and 1 with no value); Young's modulus 14% low and 20% (32 cases); index 7% high and 11% (18 cases); dielectric constant κ 4% high and 24% (8 cases, and 2 with no value); Tauc gap 22% low and 29% (27 cases). Over amorphous materials of all sorts, they were 1% high and 2% for 50 bond lengths, and 1% high and 13% for 53 coordination numbers. Between like materials the Tauc gap did no better than predicting no change. There were too few cases to judge dielectric constant κ. No formation energy or thermal conductivity was compared.", "properties": {"density": {"bar": "met", "least_change_taken_as_resolved": "10%"}, "Young's modulus": {"bar": "missed, with an error in a change of 20%, against a bar of 13% and 44% for predicting no change", "least_change_taken_as_resolved": "22%"}, "refractive index": {"bar": "missed, with an error in a change of 11%, against a bar of 3.5% and 22% for predicting no change", "least_change_taken_as_resolved": "13%"}, "mean bond length": {"bar": "missed, with an error in a change of 2.7% among films, against a bar of 2% and 22% for predicting no change", "least_change_taken_as_resolved": "4%"}, "mean coordination number": {"bar": "missed, with an error in a change of 13% (15% among films), against a bar of 10% and 69% for predicting no change", "least_change_taken_as_resolved": "17%"}}, "failed": {"Tauc gap, between like materials": "an error in a change of 29%, against a bar of 9% and 24% for predicting no change"}}, "atoms_in_the_cell": {"S": 23, "Si": 46, "Te": 31}, "density_g_per_cm3": 3.427, "youngs_modulus_gpa": 30.455, "mean_coordination": 2.94, "mean_bond_length_angstrom": 2.372, "formation_energy_ev_per_atom": -0.142, "static_dielectric_constant": 10.903, "refractive_index": 2.873, "tauc_gap_ev": 1.096, "bulk_modulus_gpa": 20.392, "shear_modulus_gpa": 12.172, "electronic_dielectric_constant": 8.055, "hse06_gap_between_levels_at_gamma_ev": 0.694, "failures": [], "structure_from_the_learned_potential": {"cubic_cell_side_angstrom": 14.322, "positions_angstrom": {"S": [[1.285, 7.842, 14.178], [9.043, 1.457, 1.757], [4.052, 13.603, 1.422], [6.637, 11.863, 0.336], [8.14, 5.898, 9.389], [5.576, 4.037, 7.564], [4.69, 6.247, 1.849], [7.24, 12.826, 8.599], [6.102, 12.498, 3.97], [5.935, 1.932, 0.084], [3.773, 10.243, 12.48], [10.196, 11.159, 9.253], [6.551, 8.25, 13.668], [4.238, 12.21, 9.494], [7.219, 10.759, 11.265], [2.017, 5.477, 7.751], [12.836, 13.251, 6.332], [5.116, 13.581, 12.338], [5.131, 2.63, 10.677], [0.34, 6.229, 2.909], [1.608, 2.526, 9.62], [1.677, 12.732, 11.378], [2.218, 9.412, 9.698]], "Si": [[7.341, 8.612, 11.717], [10.605, 10.26, 11.224], [7.716, 11.049, 3.867], [10.129, 6.472, 10.038], [7.944, 10.936, 9.262], [11.136, 7.539, 13.466], [4.254, 5.95, 3.937], [4.346, 3.609, 4.249], [3.431, 8.518, 11.268], [4.404, 0.453, 13.956], [2.037, 6.737, 4.128], [8.136, 8.714, 0.754], [11.719, 3.016, 4.406], [3.543, 13.698, 10.877], [12.696, 5.953, 12.561], [10.057, 13.832, 11.903], [10.907, 1.807, 6.287], [4.057, 2.894, 6.535], [8.464, 7.17, 7.664], [8.931, 14.092, 8.16], [3.225, 1.676, 10.741], [12.852, 0.871, 7.224], [8.643, 11.042, 0.485], [1.053, 5.986, 0.916], [10.637, 13.43, 9.644], [10.049, 4.559, 3.995], [0.917, 1.16, 4.347], [0.254, 2.288, 6.338], [6.116, 13.206, 1.932], [7.463, 9.307, 7.578], [12.195, 11.326, 13.555], [2.001, 3.27, 7.605], [9.963, 11.72, 12.957], [3.169, 4.996, 0.94], [2.895, 11.114, 10.737], [0.891, 6.351, 6.14], [9.726, 8.155, 11.614], [6.931, 1.094, 1.779], [5.835, 7.533, 4.876], [8.262, 1.808, 9.063], [0.26, 13.309, 5.107], [8.73, 3.54, 2.352], [5.941, 2.25, 8.703], [9.632, 6.848, 0.836], [1.071, 10.23, 5.069], [2.104, 6.946, 12.401]], "Te": [[9.683, 11.959, 2.571], [13.228, 4.475, 6.058], [13.153, 1.579, 2.922], [9.294, 14.276, 5.686], [13.588, 4.413, 0.025], [2.769, 9.09, 3.628], [14.243, 8.594, 6.71], [0.171, 6.42, 10.847], [6.711, 2.583, 3.91], [4.754, 0.567, 7.19], [2.163, 12.11, 6.329], [9.063, 10.309, 5.847], [8.449, 1.468, 11.618], [7.744, 6.051, 5.53], [2.773, 2.895, 2.399], [11.169, 4.485, 11.153], [5.555, 7.512, 10.257], [9.695, 3.468, 7.771], [5.123, 9.292, 6.545], [2.333, 1.635, 13.164], [13.892, 11.483, 3.461], [12.768, 0.441, 9.686], [10.964, 7.428, 7.842], [13.366, 13.222, 0.352], [10.975, 6.663, 2.953], [12.139, 9.287, 0.74], [6.449, 9.093, 2.725], [3.825, 5.148, 12.851], [13.092, 10.544, 11.323], [8.138, 4.862, 0.321], [11.803, 0.778, 13.254]]}}, "structure_relaxed_by_dft": {"cubic_cell_side_angstrom": 14.26, "positions_angstrom": {"S": [[1.321, 7.876, 14.039], [8.893, 1.373, 1.671], [3.926, 13.472, 1.435], [6.611, 11.839, 0.34], [8.136, 5.766, 9.301], [5.553, 4.068, 7.564], [4.742, 6.202, 1.824], [7.157, 12.709, 8.477], [6.083, 12.397, 3.978], [5.745, 1.936, 0.137], [3.743, 10.15, 12.359], [10.153, 11.092, 9.162], [6.503, 8.21, 13.588], [4.214, 12.179, 9.446], [7.182, 10.667, 11.18], [2.322, 5.623, 7.801], [13.17, 13.213, 6.719], [4.996, 13.499, 12.314], [5.091, 2.627, 10.66], [0.36, 6.533, 2.929], [1.578, 2.592, 9.593], [1.596, 12.64, 11.261], [2.23, 9.348, 9.545]], "Si": [[7.313, 8.524, 11.648], [10.552, 10.198, 11.139], [7.688, 10.946, 3.822], [10.098, 6.37, 9.982], [7.913, 10.855, 9.18], [11.067, 7.456, 13.385], [4.189, 5.985, 3.892], [4.275, 3.643, 4.256], [3.417, 8.449, 11.123], [4.266, 0.42, 13.924], [2.051, 6.911, 4.233], [8.108, 8.651, 0.722], [11.592, 2.851, 4.282], [3.458, 13.641, 10.813], [12.635, 5.873, 12.522], [10.05, 13.781, 11.95], [10.869, 1.717, 6.158], [3.995, 2.963, 6.541], [8.444, 7.083, 7.609], [8.843, 13.996, 8.14], [3.177, 1.689, 10.676], [12.836, 0.998, 7.221], [8.602, 10.987, 0.48], [1.09, 6.111, 0.986], [10.521, 13.414, 9.676], [9.944, 4.397, 3.923], [0.996, 1.282, 4.484], [0.184, 2.531, 6.346], [5.999, 13.131, 1.948], [7.429, 9.201, 7.533], [12.177, 11.175, 13.496], [1.97, 3.469, 7.618], [9.961, 11.624, 12.91], [3.147, 4.992, 0.993], [2.86, 11.047, 10.627], [0.954, 6.408, 6.262], [9.685, 8.078, 11.53], [6.776, 1.092, 1.803], [5.809, 7.467, 4.868], [8.226, 1.785, 9.035], [0.447, 13.381, 5.226], [8.749, 3.472, 2.206], [5.927, 2.288, 8.69], [9.578, 6.769, 0.815], [1.235, 10.331, 5.066], [2.086, 6.908, 12.287]], "Te": [[9.698, 11.834, 2.569], [13.11, 4.552, 5.583], [13.127, 1.347, 2.988], [9.37, 14.01, 5.71], [13.518, 4.5, 0.186], [2.873, 9.204, 3.547], [14.219, 8.701, 6.571], [0.115, 6.358, 10.775], [6.626, 2.579, 3.897], [4.742, 0.631, 7.164], [2.485, 12.197, 6.198], [9.038, 10.163, 5.787], [8.293, 1.333, 11.594], [7.734, 5.99, 5.451], [2.576, 2.93, 2.54], [11.14, 4.382, 11.097], [5.541, 7.366, 10.188], [9.664, 3.363, 7.674], [5.106, 9.279, 6.476], [2.205, 1.599, 13.095], [13.849, 11.61, 3.596], [12.563, 0.602, 9.7], [10.951, 7.354, 7.796], [13.18, 13.036, 0.555], [10.811, 6.617, 2.986], [12.097, 9.143, 0.742], [6.42, 9.007, 2.675], [3.768, 5.11, 12.82], [13.034, 10.46, 11.204], [8.14, 4.79, 0.172], [11.924, 0.71, 13.18]]}}, "run_times": ["melt and quench on a learned NEP in LAMMPS, and an anneal on PET-MAD-S 1.6, 6 runs (100 atoms): 1,048 to 1,180 s each on 4 vCPUs (AMD EPYC).", "r²SCAN+rVV10 relaxation in VASP, 6 runs (100 atoms): 380 to 1,916 s each on 16 vCPUs (AMD EPYC).", "r²SCAN response to a field in VASP, 4 runs (100 atoms): 939 to 2,521 s each on 16 vCPUs (AMD EPYC, Intel Xeon).", "r²SCAN+rVV10 force constants in VASP, 4 runs (100 atoms): 480 to 782 s each on 16 vCPUs (AMD EPYC, Intel Xeon).", "r²SCAN+rVV10 elastic constants in VASP, 6 runs (100 atoms): 991 to 1,539 s each on 16 vCPUs (AMD EPYC).", "HSE06 levels in VASP, 4 runs (100 atoms): 127 to 164 s each on 16 vCPUs (AMD EPYC, Intel Xeon).", "r²SCAN optical spectrum in VASP, 4 runs (100 atoms): 672 to 837 s each on 16 vCPUs (AMD EPYC, Intel Xeon)."]}